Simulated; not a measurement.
{"formula": "Zr3Co2PtAl3", "space_group": "P-62m", "property": "magnetic ordering temperature, exchange couplings and magnons", "method": {"name": "r²SCAN linear response, with a classical Monte Carlo", "program": "The DFT code and UppASD 6.0.2"}, "notes": ["The spins are turned slightly, with all the electrons free to relax, and the energy is mapped on E = −Σ J e·e over pairs of unit vectors, so a positive J favours parallel spins.", "The Curie–Weiss temperature is much rougher than an ordering temperature, and can have the wrong sign where couplings compete.", "A coupling's neighbours are the number of such pairs that an atom of its first site has, on average.", "The values leave out spin–orbit coupling.", "The remaining notes are on the crystal's structure and ground state.", "r²SCAN puts the magnetic metals Cr, Fe and Co too low in energy beside many of their compounds, so one that has been made can seem unstable, most of all where that element is among its competing phases.", "r²SCAN can give a metal moments that are too large, or that the real one lacks, and can choose the wrong order."], "caution": "Some of these results are doubtful; see the notes after them.", "structure": {"cell": {"a": 7.068, "c": 3.441}, "sites": [["Zr", "3f", 0.4091, 0, 0], ["Co", "2d", "1/3", "2/3", 0.5], ["Pt", "1a", 0, 0, 0], ["Al", "3g", 0.7352, 0, 0.5]], "relaxed_in": "r²SCAN", "starting_structure": "a calculated one from the Open Quantum Materials Database"}, "values": {"neel_temperature_K": 360, "mean_field_temperature_K": 488, "curie_weiss_temperature_K": 67, "model_keeps_the_order": true, "magnon_bandwidth_meV": 535, "fastest_magnon_speed_km_per_s": 140, "slowest_magnon_speed_km_per_s": 99, "mean_spins_with_what_they_induce_μB": {"Co": 0.61}, "chief_couplings": [{"pair": "Co–Co", "distance_Å": 3.44, "neighbours": 2, "spins": "parallel", "J_meV": 26.8}, {"pair": "Co–Co", "distance_Å": 4.08, "neighbours": 3, "spins": "opposed", "J_meV": -12.5}, {"pair": "Co–Co", "distance_Å": 5.34, "neighbours": 6, "spins": "opposed", "J_meV": -2.3}, {"pair": "Co–Co", "distance_Å": 6.88, "neighbours": 2, "spins": "parallel", "J_meV": 9.0}]}, "ground_state": {"method": "r²SCAN", "program": "dft", "energy_above_hull_meV_per_atom": 19, "magnetic_order": "antiferromagnetic"}, "notes_on_the_results": {"notes": ["In this calculation it is a metal.", "All of one atom's couplings add up to: Co +126 meV. In such a sum each counts as positive where it favours this order. The model fades them out between 12 and 24 Å, and each sum is of the faded ones, though the chief couplings are given whole. In the model, parallel spins lie 54 meV per spin above this order, with the structure held.", "In the model this order is stable against every small turn, so no spiral, canting or other order lies lower.", "Moments this small change their size as they turn, which the model leaves out, so the temperatures may be wrong by a factor of two or more.", "The magnons are from linear spin-wave theory without anisotropy. The higher magnons would be broadened by the electrons' spin flips. The model holds these small moments at a fixed size, so its magnons may be far off.", "The response is on a k-mesh of 686 points, with a smearing of 0.1 eV.", "A metal's distant couplings converge slowly. In our test on 142 metals of up to 16 atoms, by the force theorem, a k-mesh 1.5 times as fine, with the couplings faded out by 36 Å, changed the mean-field temperature by a median 1%. It changed those stiffnesses and magnon speeds that we would give as values by a median 3%, and one in ten by over 14%, and it reversed the order's stability against small turns in 9 of the metals."]}, "run_times": {"this_property": ["r²SCAN single point (9 atoms, 128 k-points, spin-polarised, light settings): 17 s on 4 vCPUs (AMD EPYC).", "r²SCAN single point with exchange couplings (9 atoms, 686 k-points, spin-polarised): 6.4 min on 8 vCPUs (Intel Xeon).", "UppASD, classical Heisenberg Monte Carlo temperature scan with the model's ground state and spin waves (2 spins and 774 couplings per cell, supercells of some thousands of spins): 5.4 min on 2 vCPUs (AMD EPYC).", "Together these used 63 vCPU-minutes."]}}